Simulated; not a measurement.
{"formula": "YCoAl2", "space_group": "Cmmm", "property": "magnetic ordering temperature, exchange couplings and magnons", "method": {"name": "r²SCAN linear response, with a classical Monte Carlo", "program": "The DFT code and UppASD 6.0.2"}, "notes": ["The spins are turned slightly, with all the electrons free to relax, and the energy is mapped on E = −Σ J e·e over pairs of unit vectors, so a positive J favours parallel spins.", "The Curie–Weiss temperature is much rougher than an ordering temperature, and can have the wrong sign where couplings compete.", "A coupling's neighbours are the number of such pairs that an atom of its first site has, on average.", "The remaining notes are on the crystal's structure and ground state.", "r²SCAN puts the magnetic metals Cr, Fe and Co too low in energy beside many of their compounds, so one that has been made can seem unstable, most of all where that element is among its competing phases.", "r²SCAN can give a metal moments that are too large, or that the real one lacks, and can choose the wrong order."], "caution": "Some of these results are doubtful; see the notes after them.", "values": {"neel_temperature_K": 553, "mean_field_temperature_K": 866, "curie_weiss_temperature_K": -405, "model_keeps_the_order": true, "magnon_bandwidth_meV": 627, "fastest_magnon_speed_km_per_s": 230, "mean_spins_with_what_they_induce_μB": {"Co": 0.92}, "chief_couplings": [{"pair": "Co–Co", "distance_Å": 2.66, "neighbours": 1, "spins": "opposed", "J_meV": -63.8}, {"pair": "Co–Co", "distance_Å": 3.93, "neighbours": 2, "spins": "opposed", "J_meV": -18.3}, {"pair": "Co–Co", "distance_Å": 4.14, "neighbours": 2, "spins": "opposed", "J_meV": -17.5}, {"pair": "Co–Co", "distance_Å": 4.75, "neighbours": 2, "spins": "parallel", "J_meV": 15.1}, {"pair": "Co–Co", "distance_Å": 4.92, "neighbours": 2, "spins": "parallel", "J_meV": 12.7}, {"pair": "Co–Co", "distance_Å": 6.71, "neighbours": 2, "spins": "half opposed", "J_meV": -5.8}]}, "structure": {"cell": {"a": 4.142, "b": 18.084, "c": 3.934}, "sites": [["Y", "4i", 0, 0.3573, 0], ["Co", "4j", 0, 0.0734, 0.5], ["Al", "2a", 0, 0, 0], ["Al", "2c", 0.5, 0, 0.5], ["Al", "4j", 0, 0.2081, 0.5]], "relaxed_in": "r²SCAN", "starting_structure": "a calculated one from the Open Quantum Materials Database"}, "ground_state": {"method": "r²SCAN", "program": "dft", "energy_above_hull_meV_per_atom": 69, "magnetic_order": "antiferromagnetic"}, "notes_on_the_results": {"notes": ["The state that began with all its spins parallel has lost its moments, and lies 66 meV per spin above this order in r²SCAN, which is far less than parallel spins do in the model. So its spins don't follow the model, and none of these values can be relied on.", "In this calculation it is a metal.", "All of one atom's couplings add up to: Co +226 meV. In such a sum each counts as positive where it favours this order. The model fades them out between 12 and 24 Å, and each sum is of the faded ones, though the chief couplings are given whole. In the model, parallel spins lie 164 meV per spin above this order, with the structure held.", "In the model this order is stable against every small turn, so no spiral, canting or other order lies lower.", "In one direction its order has next to no stiffness, since its layers or chains are hardly coupled or since couplings cancel, and a lone layer or chain of such spins never quite orders. So the Monte Carlo's figure is only an estimate: the temperature at which the order spreads across the finite sample that was simulated, or across one of its layers. Whether and where the real crystal orders would depend on its anisotropy and on quantum fluctuations, which are left out.", "The magnons are from linear spin-wave theory without anisotropy. The long waves' speed in the slowest direction couldn't be settled. The higher magnons would be broadened by the electrons' spin flips. The model holds these small moments at a fixed size, so its magnons may be far off.", "The response is on a k-mesh of 324 points, with a smearing of 0.1 eV.", "Moments this small change their size as they turn, which the model leaves out, so the temperatures may be wrong by a factor of two or more.", "A metal's distant couplings converge slowly. In our test on 142 metals of up to 16 atoms, by the force theorem, a k-mesh 1.5 times as fine, with the couplings faded out by 36 Å, changed the mean-field temperature by a median 1%. It changed those stiffnesses and magnon speeds that we would give as values by a median 3%, and one in ten by over 14%, and it reversed the order's stability against small turns in 9 of the metals.", "The remaining notes are on the crystal's structure and ground state.", "Another structure of this formula, one from the Materials Project in space group Cmcm, lies 54 meV per atom below the crystal."]}, "run_times": {"this_property": ["r²SCAN single point (16 atoms, 48 k-points, spin-polarised, light settings): 7 s on 4 vCPUs (AMD EPYC).", "r²SCAN single point with exchange couplings (16 atoms, 324 k-points, spin-polarised): 14 min on 16 vCPUs (Intel Xeon).", "UppASD, classical Heisenberg Monte Carlo temperature scan with the model's ground state and spin waves (4 spins and 1,594 couplings per cell, supercells of some thousands of spins): 10 min on 2 vCPUs (AMD EPYC).", "Together these used 4.0 vCPU-hours."]}}